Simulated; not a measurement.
{"title": "Selective deposition: Hf(NMe₂)₄ [tetrakis(dimethylamido)hafnium] on a layer of the inhibitor BuCCH [1-hexyne] on amorphous HfO₂ with 6.7 OH per nm²", "layer": {"each_molecule_binds_by": "BuCCH + OH* → C₆H₉* + H₂O", "molecules_in_the_full_cell": 6, "molecules_per_nm2": 5.0, "note": "The layer is taken as given here, whether or not it would form and last at a process's temperature."}, "notation": "A star marks what is bound to the surface, and an inhibitor's group is written as its formula in square brackets.", "series": [{"series": "Selective deposition: Hf(NMe₂)₄ [tetrakis(dimethylamido)hafnium] on a layer of BuCCH [1-hexyne] on each surface", "what_changes": "the surface"}, {"series": "Selective deposition: each precursor on a layer of BuCCH [1-hexyne] on amorphous HfO₂ with 6.7 OH per nm²", "what_changes": "the precursor"}, {"series": "Selective deposition: Hf(NMe₂)₄ [tetrakis(dimethylamido)hafnium] on a layer of each inhibitor on amorphous HfO₂ with 6.7 OH per nm²", "what_changes": "the inhibitor"}], "method": {"slab": "The slab was cut from a glass that the learned potential PET-MAD-S 1.6 quenched from the melt, and that r²SCAN+rVV10 relaxed to zero stress. Its lower part is held, and carries three split water molecules. That potential placed the water, and annealed the slab, and r²SCAN+rVV10 then chose among several forms. Learned potentials proposed the layer's packing. For this record DFT relaxed all but the 49 held atoms of the slab's 183 (Hf₂₈C₃₆H₆₂O₅₇), in a periodic cell of 11.05 by 10.82 Å at 92° (1.19 nm²) that is 37.5 Å high. Those atoms and that height are the full layer's.", "dft": "Plane-wave PAW DFT, with a cutoff of 540 eV (around which the plane waves fade out), the Γ point alone, Gaussian smearing of 0.01 eV and a dipole correction. Each gas is one molecule in a box, at the same cutoff. Structures were converged on r²SCAN+rVV10's own forces, to 0.05 eV/Å, or at worst 0.1, unless a doubt says otherwise, by our optimiser, in which a learned potential only chooses the next point. Each energy is then a single point with a search for lower electronic states, magnetic ones included. The values in HSE06-D3(BJ), optB88-vdW, rev-vdW-DF2 and ωB97M-V are such single points on r²SCAN+rVV10's structures, and not those methods' own minima or saddles.", "search": "The structures were proposed by the potential PET-MAD (PET-MAD-S 1.6, learned from r²SCAN without spin), with D3(BJ) added. For binding, the whole precursor was dropped on the layer from up to 26 starts, and the lowest were briefly annealed with the layer. A reaction's own start counts as bound too, unless the potential's way in to it has a hump that would hinder it. A lower start behind such a hump is noted, or listed as a reaction if it binds by over 1.8 eV. Each search's energies count from the lowest, in DFT, of a few forms of the layer alone, among them any lower one that it had itself made. These reactions were searched, unless a note says otherwise: the sort that is fastest on the clean face and up to two others, at the roomiest places that the layer leaves, and the likeliest of a few sorts of attack on the inhibitor. For each, the precursor was lowered into the layer from up to 26 starts, held with its bonds half made, and annealed. The lowest structures were climbed to saddles, or scanned along those bonds. Where the top was low, the precursor was also drawn back out by stages, to look for a higher point on its way in. DFT then converged the best path's top and its products, but didn't follow the path between them. A saddle has a negative curvature in DFT along the reacting bonds, and may have soft unstable motions besides. Where none was reached, the top is a structure that springs held, without the springs' energy, which can lie above or below the true saddle. Where the way in has a top too, the values are for the one whose free energy at 500 K is estimated to be higher, and each rate takes whichever is higher by its own method and temperature. One search or more was repeated with springs that keep the face's reacting atoms or the attacked inhibitor in place, as its first path had strayed. That can also bar a real path, such as one that pulls an atom out of the face. A second learned potential also annealed some of the best structures, and its structure is used where DFT found that clearly lower. Where that had lowered a saddle much, its products were also relaxed from there, and are given if they're clearly lower. A lower pose or path, or another reaction altogether, may exist.", "states": "All of these are r²SCAN+rVV10's, unless a key names another method. An atom's number is its place in the cell, and a bonded neighbour is any atom within about 1.3 times the sum of the covalent radii, which at a saddle can be a mere contact. Energies count from the surface before the step, with any arriving gas far away. A slab's gap and edges are those of the whole thin slab at its k-points, surface states and underside included, so they aren't the material's own. The dipole is the whole cell's, and is positive where its positive end is on top. The room above a site is the mean distance to the inhibitors' nearest heavy atom from points 1.5, 3 and 4.5 Å above it, each counted up to 6 Å. Positions are those of the precursor and the atoms that hold it, with the vacuum along +z.", "rates": "Rates are by transition-state theory, from each named method's energies on r²SCAN+rVV10's structures, with a value for each temperature. The spread is the range of the methods' logarithms. rev-vdW-DF2 and optB88-vdW are close kin, so their agreement shows little. Gases are ideal, with their translation, rigid rotation, symmetry number and spin. Estimated vibrations come from a rule of ours, which turns a gas's rigid motions into soft vibrations and is fitted to calculated ones, so their prefactors are only typical ones. On 919 calculated states, most of them outside that fit, it misses the free energy's thermal part by 12% on average (about 13-fold in a rate at 280 °C), and by far more with bulky ligands, so it's shifted to match a like calculated state where there is one. For a bulky precursor that is bonded or reacting on an insulator's layer, that shift instead comes from fits of ours to how tightly its structure is held, made on about 4,000 calculated states. With each face left out in turn, they miss those states' thermal part by 5% on average (about threefold in a rate at 250 °C). They're less sure in the most crowded states, and at a top that is no saddle. Every site is taken to cover 0.2 nm², to match the calculated one, to ignore its neighbours and to trap each molecule that strikes it while it's empty. Desorption follows from that by detailed balance. “At once” marks a constant over kT/h, about 10¹³ s⁻¹, where this theory fails and no spread is given. A reaction's rate is how fast an unreacted site is converted for good, if that were its only reaction. A product can fall back until its by-product leaves, or until a further step uses it up, which is assumed to take a second. Only the time that a site spends unreacted is counted, so a rate can exceed that step's. The rate includes the wait for a molecule, so it can't exceed the collisions, and methods that all reach that limit may still differ on the barrier. Tunnelling, other conformers and a weakly bound molecule's free gliding are left out, so the spread isn't the whole error. These are single steps on an ideal face, and not rates of growth."}, "known_errors": ["This method's transition states missed our check against measurements: r²SCAN+rVV10 put 18 of 19, mostly of small molecules on silicon and metals, lower against the gas than experiments do, and was off by 0.38 eV on average (76% of their mean size, or 3.7 decades in a rate at 250 °C), and rev-vdW-DF2 by 0.30 eV (59%). A second check judged r²SCAN+rVV10's mean errors by pass marks that we fixed beforehand. Its measurements are mostly of small molecules, and its desorptions mostly of weakly bound ones, near 200 K. The 55 free-energy barriers to desorption from metals were 22% off, mostly too high, which passes, but is no better than guessing one value for all (rev-vdW-DF2 was 30% off, mostly too low, and misses). Without Au and Ag r²SCAN+rVV10's error is 32%, which would miss. The 31 on bare oxides and graphite were 18% off, which passes (rev-vdW-DF2 was 29% off, and misses). The 20 prefactors of desorption were 1.5 decades off, mostly too high, which only just passes, but is no better than guessing one value for all. The 16 free-energy barriers to a first reaction on metals were 26% off, mostly too low, which misses (rev-vdW-DF2 was 26% off, mostly too low, and misses). The 14 free-energy barriers to a layer's decomposition on metals were 51% off, mostly too high, which misses, and is no better than guessing one value for all (rev-vdW-DF2 was 50% off, and misses). The worst was four times too high, in a perfect layer that left its fragments no free site, and 3 more layers gave no value. The 10 chances that a precursor reacts at a collision were 4.2 decades off, too high in 8, which misses, and is no better than guessing one value for all (rev-vdW-DF2 was 4.0 decades off, too high in 8, and misses). About half of those references are our estimates from the dose that saturates a face, whereas the calculation is for its best site. The 12 chances that H₂ or CH₄ reacts at a collision with a metal were 1.6 decades off, too high in 12, which passes (rev-vdW-DF2 was 1.0 decades off, too high in 10, and passes). The 43 full layers' densities were 27% off, which misses. On metals the outcome was right for 42 of 43 molecules that react on heating, and 18 of 27 that leave whole, which misses. Another 5 of its slowest cases hadn't ended. No rate was checked for a precursor of Mo, Ru or Hf, on a native oxide, or for any precursor on a layer.", "The layer is one packing in a small periodic cell, on an ideal slab, and a missing molecule repeats in every cell. A real layer has a range of gaps, and boundaries and dirt, and can spread aside to make room. A co-reactant can also change it, as by hydrolysing a silane's remaining ligands. So these numbers don't say whether a real film grows. No barrier in a layer has been checked against a measurement.", "Forty cases on layers were searched again, from another seed and with twice the effort. In r²SCAN+rVV10, 76 bound states moved by 0.06 eV on average (5% of the binding), and three were lower by 0.2 to 0.9 eV. 126 reactions' tops moved by 0.15 eV (13% of their mean distance from the gas's level): 12 were lower by 0.2 to 1.3 eV, and 14 higher by 0.2 to 1.0. So the fastest rate at 250 °C moved over a hundredfold on 17 of 75 faces. Both searches share their potentials and their rules for sites, and can miss the same path.", "Outside the rates, energies are electronic ones, extrapolated to no smearing, with no zero-point, thermal or entropy terms and no spin–orbit coupling. They hold for this slab and coverage, and the slab's size wasn't varied for this case.", "These are calculated steps on ideal slabs, and no forecast of whether or where a film grows, even where the methods agree. A rule that we built on such steps called 22 of 50 published cases of selective deposition rightly (44%), where always saying “no selectivity” gets 25."], "doubts": ["This is one patch of 1.2 nm² of one glass, whose sites differ from each other and from other patches'."], "on_the_full_layer": {"the_layer_alone": {"room_above_the_roomiest_site_Å": 2.7, "gap_eV": {"r²SCAN+rVV10": 3.43, "HSE06-D3(BJ)": 4.28}, "band_edges_from_the_vacuum_eV": {"r²SCAN+rVV10": {"highest_filled": -4.94, "lowest_empty": -1.52}, "HSE06-D3(BJ)": {"highest_filled": -5.46, "lowest_empty": -1.18}}, "dipole_e_Å": 0.81}, "binding": {"value": {"quantity": "adsorption energy of the whole precursor, which is negative where it binds", "eV": {"r²SCAN+rVV10": -0.79, "HSE06-D3(BJ)": -0.78, "optB88-vdW": -1.07, "rev-vdW-DF2": -0.69, "ωB97M-V": -0.88}, "agreement": "The slab's 5 methods with dispersion agree on the sign, and span 0.38 eV, or 48% of r²SCAN+rVV10's value."}, "held_by": "no bond or hydrogen bond, going by distances", "shortest_distances_Å": {"its Hf to an inhibitor's H": 3.28}, "height_of_its_Hf_above_the_undisturbed_layer's_highest_heavy_atom_Å": 0.9, "bader_charge_of_the_bound_molecule_e": 0.03}, "reactions": [{"sort": "exchange of its NMe₂ with the face's O–H", "equation": "O–H* + Hf(NMe₂)₄ → O–Hf(NMe₂)₃* + HNMe₂"}, {"sort": "a reaction in which the face's O–H bond parts", "equation": "Hf(NMe₂)₄ → HfC₈H₂₄N₄(H)*, with what it took from the face in brackets"}], "not_searched": ["No attack on the inhibitor was searched, since none of the usual sorts suits it and this precursor.", "The clean face's reaction Hf(NMe₂)₄ → Hf(NMe₂)₃* + NMe₂* wasn't searched here."], "rates": {"celsius": [150, 250, 350], "gas_pressure_Pa": 10, "log10_collisions_with_a_site_per_second": [4.1, 4.1, 4.0], "the_whole_molecule": {"vibrations": "estimated", "entropy_of_adsorption_J_per_mol_K_at_250_C_and_1_bar": -215, "desorption": {"log10_prefactor_per_second_at_250_C": 19.1, "arrhenius_activation_energy_eV_at_250_C": {"r²SCAN+rVV10": 0.68, "optB88-vdW": 0.95, "HSE06-D3(BJ)": 0.66, "ωB97M-V": 0.77}, "log10_rate_constant_per_second": {"r²SCAN+rVV10": [11.0, 12.6, "at once"], "rev-vdW-DF2": [12.2, "at once", "at once"], "optB88-vdW": [7.7, 9.9, 11.4], "HSE06-D3(BJ)": [11.2, 12.7, "at once"], "ωB97M-V": [10.0, 11.7, 12.9], "spread": [4.5, null, null]}}, "log10_share_of_sites_taken_if_it_did_not_react": {"r²SCAN+rVV10": [-6.9, -8.5, -9.6], "rev-vdW-DF2": [-8.1, -9.5, -10.4], "optB88-vdW": [-3.6, -5.8, -7.3], "HSE06-D3(BJ)": [-7.0, -8.6, -9.7], "ωB97M-V": [-5.8, -7.6, -8.8], "spread": [4.5, 3.7, 3.1]}}, "reactions": [{"equation": "O–H* + Hf(NMe₂)₄ → O–Hf(NMe₂)₃* + HNMe₂"}, {"equation": "Hf(NMe₂)₄ → HfC₈H₂₄N₄(H)*, with what it took from the face in brackets"}]}}, "on_the_layer_with_one_molecule_missing": {"the_layer_alone": {"room_above_the_roomiest_site_Å": 3.2, "gap_eV": {"r²SCAN+rVV10": 3.67, "HSE06-D3(BJ)": 4.56}, "band_edges_from_the_vacuum_eV": {"r²SCAN+rVV10": {"highest_filled": -5.34, "lowest_empty": -1.67}, "HSE06-D3(BJ)": {"highest_filled": -5.88, "lowest_empty": -1.33}}, "dipole_e_Å": 0.75}, "binding": {"value": {"quantity": "adsorption energy of the whole precursor, which is negative where it binds", "eV": {"r²SCAN+rVV10": -0.83, "HSE06-D3(BJ)": -0.83, "optB88-vdW": -1.14, "rev-vdW-DF2": -0.69, "ωB97M-V": -1.0}, "agreement": "The slab's 5 methods with dispersion agree on the sign, and span 0.45 eV, or 54% of r²SCAN+rVV10's value."}, "held_by": "no bond or hydrogen bond, going by distances", "shortest_distances_Å": {"its H to an inhibitor's H": 2.1}, "height_of_its_Hf_above_the_undisturbed_layer's_highest_heavy_atom_Å": 0.5, "bader_charge_of_the_bound_molecule_e": 0.01}, "reactions": [{"sort": "exchange of its NMe₂ with the face's O–H", "equation": "O–H* + Hf(NMe₂)₄ → O–Hf(NMe₂)₃* + HNMe₂", "outcome": "DFT converged a saddle.", "doubts": ["Some of these results are doubtful; see the notes after them."], "values": [{"quantity": "energy of the saddle, from the layer and the gas apart", "eV": {"r²SCAN+rVV10": 0.77, "HSE06-D3(BJ)": 0.93, "optB88-vdW": 0.49, "rev-vdW-DF2": 1.05, "ωB97M-V": 0.63}, "agreement": "The slab's 5 methods with dispersion agree on the sign, and span 0.56 eV, or 73% of r²SCAN+rVV10's value."}, {"quantity": "barrier, from the bound precursor to the saddle", "eV": {"r²SCAN+rVV10": 1.6, "HSE06-D3(BJ)": 1.76, "optB88-vdW": 1.63, "rev-vdW-DF2": 1.74, "ωB97M-V": 1.63}, "agreement": "The slab's 5 methods with dispersion span 0.16 eV, or 10% of r²SCAN+rVV10's value."}, {"quantity": "that top less the same reaction's on the clean face, each from its own reactants apart, in its own cell and at its own best site, which needn't be the same one", "eV": {"r²SCAN+rVV10": 2.83, "HSE06-D3(BJ)": 2.98, "optB88-vdW": 2.51, "rev-vdW-DF2": 2.72, "ωB97M-V": 2.75}, "agreement": "The slab's 5 methods with dispersion agree on the sign, and span 0.47 eV, or 17% of r²SCAN+rVV10's value."}, {"quantity": "reaction energy with all the products on the surface, from the layer and the gas apart", "eV": {"r²SCAN+rVV10": -0.28, "HSE06-D3(BJ)": -0.1, "optB88-vdW": -0.57, "rev-vdW-DF2": 0.05, "ωB97M-V": -0.57}, "agreement": "The slab's 5 methods with dispersion disagree on the sign, and span 0.62 eV, or 221% of r²SCAN+rVV10's value."}, {"quantity": "reaction energy with its last product in the gas, from the layer and the gas apart", "eV": {"r²SCAN+rVV10": 0.27, "HSE06-D3(BJ)": 0.22, "optB88-vdW": -0.15, "rev-vdW-DF2": 0.29, "ωB97M-V": 0.16}, "agreement": "The slab's 5 methods with dispersion disagree on the sign, and span 0.44 eV, or 163% of r²SCAN+rVV10's value."}], "states": [{"state": "the reaction's top", "energy_eV": 0.77, "lengths_Å": {"H93–N191": 1.47, "Hf171–O92": 2.2, "O92–H93": 1.11, "Hf171–N191": 2.25}, "height_of_its_Hf_above_the_undisturbed_layer's_highest_heavy_atom_Å": -1.8, "other_changes_among_the_surface's_own_bonds": "Hf78–O80 and Hf82–O92 parted", "bonded_neighbours_Å": {"O92": "H93 1.11, Hf55 2.03, Hf171 2.20", "H93": "O92 1.11, Hf171 2.18", "Hf171": "N173 2.03, N182 2.06, N200 2.07, N191 2.25, H93 2.18, O92 2.20", "N191": "C192 1.44, C190 1.45, Hf171 2.25"}, "bader_charges_e": {"O92": -1.31, "H93": 0.56, "Hf171": 2.5, "N191": -1.25}, "gap_eV": {"r²SCAN+rVV10": 2.26, "HSE06-D3(BJ)": 3.16}, "dipole_e_Å": 0.13}, {"state": "the products on the surface", "energy_eV": -0.28, "lengths_Å": {"H93–N191": 1.02, "Hf171–O92": 2.01, "O92–H93": 2.35, "Hf171–N191": 2.47}, "height_of_its_Hf_above_the_undisturbed_layer's_highest_heavy_atom_Å": -1.9, "other_changes_among_the_surface's_own_bonds": "Hf78–O80 and Hf82–O92 parted", "bonded_neighbours_Å": {"O92": "Hf55 1.93, Hf171 2.01", "H93": "N191 1.02", "Hf171": "O92 2.01, N173 2.03, N182 2.08, N200 2.08, N191 2.47", "N191": "H93 1.02, C190 1.47, C192 1.47, Hf171 2.47"}, "bader_charges_e": {"O92": -1.27, "H93": 0.39, "Hf171": 2.5, "N191": -1.11}, "gap_eV": {"r²SCAN+rVV10": 2.23, "HSE06-D3(BJ)": 3.14}, "dipole_e_Å": 0.15}, {"state": "the surface without what leaves", "energy_eV": 0.27, "lengths_Å": {"Hf171–O92": 1.92}, "height_of_its_Hf_above_the_undisturbed_layer's_highest_heavy_atom_Å": -2.2, "other_changes_among_the_surface's_own_bonds": "Hf78–O80 and Hf82–O92 parted", "bonded_neighbours_Å": {"O92": "Hf171 1.92, Hf55 1.97", "Hf171": "O92 1.92, N182 2.03, N173 2.04, N200 2.06"}, "bader_charges_e": {"O92": -1.26, "Hf171": 2.46}, "gap_eV": {"r²SCAN+rVV10": 2.45, "HSE06-D3(BJ)": 3.39}, "dipole_e_Å": 0.38}], "notes_on_the_results": {"doubts": ["Its saddle wasn't followed down to the reactants and the products.", "The search drew one of the face's own O atoms 2.2 Å up, and the energies include that. No barrier to that was calculated.", "The search drew one of the face's own O atoms 2.3 Å up in the products, and the energies include that. No barrier to that was calculated."]}}, {"sort": "a reaction in which the face's O–H bond parts", "equation": "Hf(NMe₂)₄ → HfC₈H₂₄N₄(H)*, with what it took from the face in brackets"}], "not_searched": ["No attack on the inhibitor was searched, since none of the usual sorts suits it and this precursor.", "The clean face's reaction Hf(NMe₂)₄ → Hf(NMe₂)₃* + NMe₂* wasn't searched here."], "rates": {"celsius": [150, 250, 350], "gas_pressure_Pa": 10, "log10_collisions_with_a_site_per_second": [4.1, 4.1, 4.0], "the_whole_molecule": {"vibrations": "estimated", "entropy_of_adsorption_J_per_mol_K_at_250_C_and_1_bar": -215, "desorption": {"log10_prefactor_per_second_at_250_C": 19.1, "arrhenius_activation_energy_eV_at_250_C": {"r²SCAN+rVV10": 0.71, "optB88-vdW": 1.02, "HSE06-D3(BJ)": 0.72, "ωB97M-V": 0.89}, "log10_rate_constant_per_second": {"r²SCAN+rVV10": [10.6, 12.2, "at once"], "rev-vdW-DF2": [12.2, "at once", "at once"], "optB88-vdW": [6.9, 9.2, 10.8], "HSE06-D3(BJ)": [10.5, 12.2, "at once"], "ωB97M-V": [8.5, 10.5, 11.9], "spread": [5.3, null, null]}}, "log10_share_of_sites_taken_if_it_did_not_react": {"r²SCAN+rVV10": [-6.4, -8.1, -9.3], "rev-vdW-DF2": [-8.0, -9.4, -10.3], "optB88-vdW": [-2.7, -5.1, -6.7], "HSE06-D3(BJ)": [-6.4, -8.1, -9.2], "ωB97M-V": [-4.3, -6.4, -7.8], "spread": [5.3, 4.3, 3.6]}}, "reactions": [{"equation": "O–H* + Hf(NMe₂)₄ → O–Hf(NMe₂)₃* + HNMe₂", "vibrations": "estimated", "over_its_transition_state_from_the_bound_molecule": {"log10_prefactor_per_second_at_250_C": 8.1, "arrhenius_activation_energy_eV_at_250_C": {"r²SCAN+rVV10": 1.52, "rev-vdW-DF2": 1.66, "optB88-vdW": 1.54, "HSE06-D3(BJ)": 1.67, "ωB97M-V": 1.54}, "log10_rate_constant_per_second": {"r²SCAN+rVV10": [-9.9, -6.5, -4.1], "rev-vdW-DF2": [-11.6, -7.8, -5.3], "optB88-vdW": [-10.3, -6.7, -4.4], "HSE06-D3(BJ)": [-11.8, -8.0, -5.4], "ωB97M-V": [-10.2, -6.7, -4.4], "spread": [1.9, 1.5, 1.3]}}, "log10_reverse_rate_constant_per_second": {"r²SCAN+rVV10": [2.8, 4.9, 6.3], "rev-vdW-DF2": [3.3, 5.3, 6.7], "optB88-vdW": [2.6, 4.7, 6.2], "HSE06-D3(BJ)": [3.0, 5.1, 6.5], "ωB97M-V": [1.0, 3.4, 5.1], "spread": [2.3, 1.9, 1.6]}, "desorption_of_its_by_product": {"log10_rate_constant_per_second": {"r²SCAN+rVV10": ["at once", "at once", "at once"], "rev-vdW-DF2": ["at once", "at once", "at once"], "optB88-vdW": ["at once", "at once", "at once"], "HSE06-D3(BJ)": ["at once", "at once", "at once"], "ωB97M-V": [12.5, "at once", "at once"]}}, "log10_chance_that_a_colliding_molecule_reacts_before_it_leaves": {"r²SCAN+rVV10": [-20.5, -18.7, -17.4], "rev-vdW-DF2": [-23.8, -21.3, -19.7], "optB88-vdW": [-17.1, -16.0, -15.2], "HSE06-D3(BJ)": [-22.3, -20.1, -18.7], "ωB97M-V": [-18.7, -17.3, -16.2], "spread": [6.7, 5.3, 4.5]}, "log10_rate_per_site_per_second_if_it_were_the_only_reaction": {"r²SCAN+rVV10": [-16.3, -14.6, -13.4], "rev-vdW-DF2": [-19.6, -17.2, -15.6], "optB88-vdW": [-13.0, -11.9, -11.1], "HSE06-D3(BJ)": [-18.1, -16.1, -14.6], "ωB97M-V": [-14.6, -13.2, -12.2], "spread": [6.6, 5.3, 4.5]}}, {"equation": "Hf(NMe₂)₄ → HfC₈H₂₄N₄(H)*, with what it took from the face in brackets"}]}}, "run_times": ["annealing of the layer with the learned potential PET-MAD and D3(BJ), 2 runs (170 to 183 atoms): 1,009 to 1,249 s each on 16 vCPUs (AMD EPYC).", "search for the precursor's poses on the layer with the learned potential PET-MAD and D3(BJ), 2 runs (207 to 220 atoms): 1,285 to 1,646 s each on 16 vCPUs (AMD EPYC).", "search for the precursor's reaction in the layer with the learned potential PET-MAD and D3(BJ), 5 runs (207 to 220 atoms): 2,373 to 5,597 s each on 16 vCPUs (AMD EPYC, Intel Xeon).", "r²SCAN+rVV10 relaxation of a molecule in the DFT code, with the learned potential PET-MAD choosing the steps (37 atoms): 101 s on 16 vCPUs (AMD EPYC).", "r²SCAN+rVV10 single point of a molecule in the DFT code, with a search for lower electronic states (37 atoms): 54 s on 16 vCPUs (AMD EPYC).", "r²SCAN+rVV10 relaxation, with the learned potential PET-MAD choosing the steps, 22 runs (170 to 220 atoms): 44 to 784 s each on 16 vCPUs (AMD EPYC, Intel Xeon).", "anneals by molecular dynamics, and relaxations with a learned potential, and not DFT, 7 runs (207 to 220 atoms): 150 to 260 s each on one shared H100.", "r²SCAN+rVV10 single point, with a search for lower electronic states, 14 runs (170 to 220 atoms): 220 to 847 s each on 16 vCPUs (AMD EPYC, Intel Xeon).", "r²SCAN+rVV10 held relaxation, with the learned potential PET-MAD choosing the steps, 2 runs (207 to 220 atoms): 204 to 301 s each on 16 vCPUs (Intel Xeon).", "r²SCAN+rVV10 search for a saddle in the DFT code, with the learned potential PET-MAD choosing the steps, 5 runs (207 to 220 atoms): 146 to 598 s each on 16 vCPUs (AMD EPYC, Intel Xeon).", "rev-vdW-DF2 single point, with a search for lower electronic states, 3 runs (170 to 207 atoms): 69 to 114 s each on 16 vCPUs (AMD EPYC, Intel Xeon).", "optB88-vdW single point, with a search for lower electronic states, 3 runs (170 to 207 atoms): 96 to 111 s each on 16 vCPUs (AMD EPYC, Intel Xeon).", "HSE06-D3(BJ) single point, with a search for lower electronic states, 3 runs (170 to 207 atoms): 938 to 1,593 s each on 16 vCPUs (Intel Xeon).", "ωB97M-V single point, with a search for lower electronic states, 3 runs (170 to 207 atoms): 2,081 to 2,792 s each on 16 vCPUs (AMD EPYC).", "rev-vdW-DF2 single point of a molecule in the DFT code, with a search for lower electronic states (37 atoms): 31 s on 16 vCPUs (AMD EPYC).", "optB88-vdW single point of a molecule in the DFT code, with a search for lower electronic states (37 atoms): 23 s on 16 vCPUs (AMD EPYC).", "HSE06-D3(BJ) single point of a molecule in the DFT code, with a search for lower electronic states (37 atoms): 22 s on one H200.", "ωB97M-V single point of a molecule in the DFT code, with a search for lower electronic states (37 atoms): 55 s on one H200.", "rev-vdW-DF2 single points on 4 structures in the DFT code, with a search for lower electronic states (220 atoms): 315 s on 16 vCPUs (AMD EPYC).", "optB88-vdW single points on 4 structures in the DFT code, with a search for lower electronic states (220 atoms): 567 s on 16 vCPUs (Intel Xeon).", "HSE06-D3(BJ) single points on 4 structures in the DFT code, with a search for lower electronic states (220 atoms): 3,566 s on 16 vCPUs (AMD EPYC).", "ωB97M-V single points on 4 structures in the DFT code, with a search for lower electronic states (220 atoms): 12,446 s on 16 vCPUs (AMD EPYC).", "r²SCAN+rVV10 relaxation of a molecule in the DFT code, with the learned potential PET-MAD choosing the steps (10 atoms): 20 s on 8 vCPUs (AMD EPYC).", "r²SCAN+rVV10 single point of a molecule in the DFT code, with a search for lower electronic states (10 atoms): 21 s on 8 vCPUs (AMD EPYC).", "rev-vdW-DF2 single point of a molecule in the DFT code, with a search for lower electronic states (10 atoms): 14 s on 8 vCPUs (AMD EPYC).", "optB88-vdW single point of a molecule in the DFT code, with a search for lower electronic states (10 atoms): 15 s on 8 vCPUs (AMD EPYC).", "HSE06-D3(BJ) single point of a molecule in the DFT code, with a search for lower electronic states (10 atoms): 18 s on 8 vCPUs (AMD EPYC).", "ωB97M-V single point of a molecule in the DFT code, with a search for lower electronic states (10 atoms): 42 s on 8 vCPUs (AMD EPYC).", "rev-vdW-DF2 single points on 7 structures in the DFT code, with a search for lower electronic states (207 atoms): 641 s on 16 vCPUs (AMD EPYC).", "optB88-vdW single points on 7 structures in the DFT code, with a search for lower electronic states (207 atoms): 614 s on 16 vCPUs (AMD EPYC).", "HSE06-D3(BJ) single points on 7 structures in the DFT code, with a search for lower electronic states (207 atoms): 4,681 s on 16 vCPUs (AMD EPYC).", "ωB97M-V single points on 7 structures in the DFT code, with a search for lower electronic states (207 atoms): 35,228 s on 16 vCPUs (Intel Xeon)."]}